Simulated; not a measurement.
{"formula": "FeCr2TiO6", "space_group": "P1", "property": "Bader charges", "method": {"name": "r²SCAN+U (U = 2.5 eV on Fe, 1 eV on Cr and 1.4 eV on Ti), with Bader's analysis of the density", "program": "our DFT code", "known_error": "In our tests on over 100 crystals, our DFT code's and VASP's mean charges of an element differed by 0.01 e in the median, and by about 0.3 e at most, in perchlorates, where our DFT code's match a calculation with all the electrons."}, "notes": ["A Bader charge is not an oxidation state: in a salt it's usually smaller, and in an alloy it also counts how the atoms share the space.", "Our own script averages the atoms' charges, and gives any maximum of the density on a bond between two like atoms of a non-metal or metalloid to those atoms.", "The remaining notes are on the crystal's structure and ground state.", "In our tests on oxides, the gap in r²SCAN with a U missed measured ones by 0.5 eV on average, and was about as often too wide as too narrow.", "r²SCAN+U can choose the wrong magnetic order, or give one to a crystal that really has none.", "With a U, an order of the d orbitals can distort a crystal far more than it really does."], "caution": "The crystal's structure or ground state is in some doubt; see the notes after the results.", "structure": {"cell": {"a": 5.038, "b": 5.055, "c": 5.404, "alpha": 62.57, "beta": 62.73, "gamma": 60.21}, "sites": [["Fe", "1a", 0, 0, 0], ["Cr", "1a", 0.2956, 0.2964, 0.1195], ["Cr", "1a", 0.7942, 0.7945, 0.6225], ["Ti", "1a", 0.4947, 0.4991, 0.5145], ["O", "1a", 0.0928, 0.4162, 0.8236], ["O", "1a", 0.2013, 0.8897, 0.3395], ["O", "1a", 0.417, 0.6742, 0.8289], ["O", "1a", 0.5688, 0.2026, 0.3475], ["O", "1a", 0.678, 0.0886, 0.829], ["O", "1a", 0.8884, 0.5675, 0.3465]], "relaxed_in": "r²SCAN+U (U = 2.5 eV on Fe, 1 eV on Cr and 1.4 eV on Ti)", "starting_structure": "a calculated one from the Alexandria database"}, "values": {"mean_charges_e": {"Fe": 1.49, "Cr": 1.87, "Ti": 2.35, "O": -1.27}, "mean_basin_volumes_Å3": {"Fe": 9.3, "Cr": 7.7, "Ti": 7.0, "O": 11.6}}, "ground_state": {"method": "r²SCAN+U", "program": "our DFT code", "energy_above_hull_meV_per_atom": 48, "magnetic_order": "ferrimagnetic"}, "notes_on_the_results": {"notes": ["The remaining notes are on the crystal's structure and ground state.", "The crystal's structure is within 0.1 Å of space group R3.", "The crystal's relaxation began in space group R3 with 10 atoms in the primitive cell, and didn't keep that symmetry."]}, "run_times": {"this_property": ["Our DFT code, r²SCAN+U single point with Bader charges (10 atoms, 448 k-points, spin-polarised): 1.7 min on 16 vCPUs (AMD EPYC)."]}}